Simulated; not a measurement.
{"formula": "V2I3Br", "space_group": "C2/m", "property": "band gap", "method": {"name": "HSE06, without phonons or spin–orbit coupling, but for the values that name the coupling", "program": "dft", "known_error": "In our tests on 44 magnetic insulators of 3d metals, HSE06 missed the measured gap, mostly an edge of absorption, by 0.7 eV on average, and was usually too wide."}, "notes": ["Whether the gap is direct is judged in the zone of the magnetic cell, which is twice as large as the crystal's primitive cell and folds its bands.", "Excitations within a partly filled d shell can absorb light far below this gap.", "That is with the moments along c, and is only an estimate, since a magnet's band edges may be other states in the two methods.", "The remaining notes are on the crystal's structure and ground state.", "r²SCAN+U+rVV10 can choose the wrong magnetic order, or give one to a crystal that really has none."], "caution": "The crystal's structure or ground state is in some doubt; see the notes after the results.", "values": {"band_gap_eV": 3.66, "gap_type": "indirect", "least_direct_gap_eV": 3.73, "band_gap_with_spin_orbit_eV": 3.62, "sizes_of_the_largest_moments_within_atomic_spheres_μB": {"V": 2.62}}, "structure": {"cell": {"a": 17.616, "b": 4.032, "c": 13.751, "beta": 129.77}, "sites": [["V", "4i", 0.2484, 0, 0.1286], ["V", "4i", 0.2528, 0, 0.6287], ["I", "4i", 0.1228, 0, 0.1903], ["I", "4i", 0.3719, 0, 0.5523], ["I", "4i", 0.3697, 0, 0.0595], ["Br", "4i", 0.1472, 0, 0.7064]], "relaxed_in": "r²SCAN+U+rVV10 (U = 1 eV on V)", "starting_structure": "a guess, made by putting other elements into another crystal's structure, and relaxing or resizing it with learned potentials"}, "ground_state": {"method": "r²SCAN+U+rVV10", "program": "dft", "energy_above_hull_meV_per_atom": 12, "band_gap_eV": 2.73, "band_gap_with_spin_orbit_eV": 2.69, "magnetic_order": "antiferromagnetic", "kind_of_order_is_decided_in_this_method": false}, "notes_on_the_results": {"notes": ["The gap with spin–orbit coupling is HSE06's, less the 0.04 eV that the coupling takes from the gap in r²SCAN+U+rVV10 on this structure.", "The remaining notes are on the crystal's structure and ground state.", "The magnetic order is undecided, since the lowest states are too close to rank with confidence."]}, "run_times": {"this_property": ["HSE06 single point with band energies (24 atoms, 12 k-points, bands at 6 k-points, spin-polarised): 74 s on 32 vCPUs (Intel Xeon)."]}}